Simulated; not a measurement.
{"material": "amorphous Si₀.₆Zr₀.₄O₁.₇₁N₀.₁₉ on GaN", "family": "amorphous insulators on GaN and silicon carbide", "design": {"channel": "GaN", "host": "Si", "guest": "Zr", "share": 0.4, "nitrogen": 0.1}, "what": "one periodic stack of amorphous Si₀.₆Zr₀.₄O₁.₇₁N₀.₁₉ and GaN(0001), with two interfaces", "formula": "Ga120Zr16H18N128O77Si24", "method": "Quenched from the melt with the learned potential PET-MAD, and partly relaxed in r²SCAN with the channel's inner planes held. The barriers use this stack's line-up, HSE06 edges for the channel, and dielectric-dependent PBE0 edges for the vibrating glass. The channel is two mirrored halves, whose backs are capped with hydrogen and face each other across a gap.", "check_against_measurements": {"summary": "Barriers for holes were compared with 18 photoemission values from three groups, mostly of simple oxides on GaN. A change of insulator within one group's values was 0.63 eV off, against 1.03 eV for predicting no change, but among the metal oxides alone it was hardly better than predicting no change. Barriers for electrons failed the same check (1.6 eV off, no better than no change), and oxynitrides, the interface's own dipole and the other properties are unchecked.", "properties": {"barrier for holes": {"bar": "missed, with an error in a change of 0.63 eV, where 0.5 was allowed and predicting no change gives 1.03", "least_change_taken_as_resolved": "0.65 eV"}}, "failed": {"barrier for electrons": "an error in a change of 1.63 eV, against a bar of 0.50 and 1.60 for predicting no change"}}, "known_limit": "Against 12 measured cases on GaN and SiC, ten of this method's conduction edges were within about 0.8 eV, as often high as low. MgO's was about 3 eV too low, and that of an oxide of Al and Ti 1.5 eV too high. So a change in the barrier for electrons between insulators was no better than predicting none.", "caveats": ["By our own rule, a cell is partly crystallised if its cations' strongest Bragg peak is over half a perfect crystal's. Glassy ones have 0.15 to 0.4 of it, and some lie between.", "The hybrid's gaps of these glasses can miss those of real films by about 2 eV either way. Silica's is 9.9 eV against a measured 8.9 (Afanas'ev and Stesmans, 2000), and MgO's barriers on GaN are 2.3 eV for holes and 0.1 for electrons, against a measured 1.2 and 2.8 (Supardan and colleagues, 2019)."], "against_photoemission": "This very pair wasn't compared. In the check's SiO₂ on GaN, the barrier for holes is within 0.1 eV of the median of 2 series of measurements (whose values span 1.2 eV). Nitrogen moves the valence edge, and this design may miss by another amount.", "quench_ps": 13.8, "partly_crystallised": false, "strongest_bragg_peak_of_the_cations": 0.202, "barriers_ev": {"electrons": 2.135, "holes": 1.34}, "r2scan_gap_at_one_k_point_ev": 1.727, "largest_force_left_ev_angstrom": 0.155, "structure_from_learned_potential": {"lattice_angstrom": [[9.567, 5.524, 0.0], [-9.567, 5.524, 0.0], [0.0, 0.0, 46.593]], "sites_fractional": [["Ga", 0.0006, 0.5069, 0.6049], ["Ga", 0.1675, 0.8407, 0.6045], ["Ga", 0.9976, 0.0032, 0.6023], ["Ga", 0.1625, 0.3353, 0.6039], ["Ga", 0.3363, 0.6681, 0.5962], ["Ga", 0.3335, 0.1681, 0.6009], ["Ga", 0.4985, 0.5064, 0.6001], ["Ga", 0.6712, 0.8359, 0.6016], ["Ga", 0.4978, 0.0008, 0.6039], ["Ga", 0.6625, 0.3359, 0.6013], ["Ga", 0.8296, 0.6666, 0.6033], ["Ga", 0.8309, 0.1695, 0.6022], ["N", 0.1683, 0.6718, 0.5902], ["N", 0.333, 0.0004, 0.5883], ["N", 0.1665, 0.1723, 0.5886], ["N", 0.3248, 0.4968, 0.587], ["N", 0.5028, 0.8354, 0.5886], ["N", 0.4986, 0.3386, 0.5883], ["N", 0.6674, 0.6691, 0.5869], ["N", 0.8343, 0.0067, 0.5878], ["N", 0.6613, 0.1665, 0.5884], ["N", 0.8333, 0.503, 0.5886], ["N", 0.9986, 0.8346, 0.5896], ["N", 0.0004, 0.3391, 0.5894], ["Ga", 0.1647, 0.667, 0.5468], ["Ga", 0.3333, 0.9994, 0.5468], ["Ga", 0.1663, 0.1677, 0.5468], ["Ga", 0.3315, 0.4978, 0.5454], ["Ga", 0.5022, 0.8353, 0.5461], ["Ga", 0.5002, 0.3339, 0.5462], ["Ga", 0.6678, 0.6674, 0.546], ["Ga", 0.8341, 0.0015, 0.5464], ["Ga", 0.6659, 0.1663, 0.5468], ["Ga", 0.8335, 0.5008, 0.547], ["Ga", 0.9995, 0.8333, 0.5473], ["Ga", 0.0004, 0.3343, 0.5473], ["N", 0.0, 0.5, 0.5327], ["N", 0.1667, 0.8333, 0.5327], ["N", 0.0, 0.0, 0.5327], ["N", 0.1667, 0.3333, 0.5327], ["N", 0.3333, 0.6667, 0.5327], ["N", 0.3333, 0.1667, 0.5327], ["N", 0.5, 0.5, 0.5327], ["N", 0.6667, 0.8333, 0.5327], ["N", 0.5, 0.0, 0.5327], ["N", 0.6667, 0.3333, 0.5327], ["N", 0.8333, 0.6667, 0.5327], ["N", 0.8333, 0.1667, 0.5327], ["Ga", 0.0, 0.5, 0.4907], ["Ga", 0.1667, 0.8333, 0.4907], ["Ga", 0.0, 0.0, 0.4907], ["Ga", 0.1667, 0.3333, 0.4907], ["Ga", 0.3333, 0.6667, 0.4907], ["Ga", 0.3333, 0.1667, 0.4907], ["Ga", 0.5, 0.5, 0.4907], ["Ga", 0.6667, 0.8333, 0.4907], ["Ga", 0.5, 0.0, 0.4907], ["Ga", 0.6667, 0.3333, 0.4907], ["Ga", 0.8333, 0.6667, 0.4907], ["Ga", 0.8333, 0.1667, 0.4907], ["N", 0.1667, 0.6667, 0.477], ["N", 0.3333, 1.0, 0.477], ["N", 0.1667, 0.1667, 0.477], ["N", 0.3333, 0.5, 0.477], ["N", 0.5, 0.8333, 0.477], ["N", 0.5, 0.3333, 0.477], ["N", 0.6667, 0.6667, 0.477], ["N", 0.8333, 1.0, 0.477], ["N", 0.6667, 0.1667, 0.477], ["N", 0.8333, 0.5, 0.477], ["N", 0.0, 0.8333, 0.477], ["N", 1.0, 0.3333, 0.477], ["Ga", 0.1667, 0.6667, 0.435], ["Ga", 0.3333, 1.0, 0.435], ["Ga", 0.1667, 0.1667, 0.435], ["Ga", 0.3333, 0.5, 0.435], ["Ga", 0.5, 0.8333, 0.435], ["Ga", 0.5, 0.3333, 0.435], ["Ga", 0.6667, 0.6667, 0.435], ["Ga", 0.8333, 1.0, 0.435], ["Ga", 0.6667, 0.1667, 0.435], ["Ga", 0.8333, 0.5, 0.435], ["Ga", 0.0, 0.8333, 0.435], ["Ga", 1.0, 0.3333, 0.435], ["N", 0.0, 0.5, 0.4212], ["N", 0.1667, 0.8333, 0.4212], ["N", 0.0, 0.0, 0.4212], ["N", 0.1667, 0.3333, 0.4212], ["N", 0.3333, 0.6667, 0.4212], ["N", 0.3333, 0.1667, 0.4212], ["N", 0.5, 0.5, 0.4212], ["N", 0.6667, 0.8333, 0.4212], ["N", 0.5, 0.0, 0.4212], ["N", 0.6667, 0.3333, 0.4212], ["N", 0.8333, 0.6667, 0.4212], ["N", 0.8333, 0.1667, 0.4212], ["Ga", 0.0, 0.5, 0.3792], ["Ga", 0.1667, 0.8333, 0.3792], ["Ga", 0.0, 0.0, 0.3792], ["Ga", 0.1667, 0.3333, 0.3792], ["Ga", 0.3333, 0.6667, 0.3792], ["Ga", 0.3333, 0.1667, 0.3792], ["Ga", 0.5, 0.5, 0.3792], ["Ga", 0.6667, 0.8333, 0.3792], ["Ga", 0.5, 0.0, 0.3792], ["Ga", 0.6667, 0.3333, 0.3792], ["Ga", 0.8333, 0.6667, 0.3792], ["Ga", 0.8333, 0.1667, 0.3792], ["N", 0.1667, 0.6667, 0.3655], ["N", 0.3333, 1.0, 0.3655], ["N", 0.1667, 0.1667, 0.3655], ["N", 0.3333, 0.5, 0.3655], ["N", 0.5, 0.8333, 0.3655], ["N", 0.5, 0.3333, 0.3655], ["N", 0.6667, 0.6667, 0.3655], ["N", 0.8333, 1.0, 0.3655], ["N", 0.6667, 0.1667, 0.3655], ["N", 0.8333, 0.5, 0.3655], ["N", 0.0, 0.8333, 0.3655], ["N", 1.0, 0.3333, 0.3655], ["H", 0.3333, 1.0, 0.3436], ["H", 0.1667, 0.1667, 0.3436], ["H", 0.3333, 0.5, 0.3436], ["H", 0.5, 0.8333, 0.3436], ["H", 0.6667, 0.6667, 0.3436], ["H", 0.6667, 0.1667, 0.3436], ["H", 0.8333, 0.5, 0.3436], ["H", 0.0, 0.8333, 0.3436], ["H", 1.0, 0.3333, 0.3436], ["Ga", 0.0047, 0.4935, 0.9972], ["Ga", 0.168, 0.8319, 0.9991], ["Ga", 0.0042, 0.9959, 0.0012], ["Ga", 0.1665, 0.3254, 0.0022], ["Ga", 0.3325, 0.6596, 0.9998], ["Ga", 0.334, 0.1616, 0.0021], ["Ga", 0.5048, 0.4935, 0.0003], ["Ga", 0.6649, 0.8265, 0.0017], ["Ga", 0.4959, 0.9953, 0.0013], ["Ga", 0.669, 0.3296, 0.0], ["Ga", 0.8394, 0.6664, 0.0027], ["Ga", 0.8304, 0.1604, 0.0013], ["N", 0.1674, 0.6616, 0.0124], ["N", 0.332, 0.9951, 0.0147], ["N", 0.1684, 0.1623, 0.0165], ["N", 0.3384, 0.4968, 0.0131], ["N", 0.4968, 0.8265, 0.014], ["N", 0.5042, 0.3303, 0.0138], ["N", 0.6671, 0.6613, 0.0142], ["N", 0.8327, 0.9935, 0.0134], ["N", 0.6637, 0.1632, 0.0145], ["N", 0.8381, 0.4953, 0.0127], ["N", 0.0055, 0.8318, 0.0154], ["N", 0.9989, 0.3274, 0.014], ["Ga", 0.1663, 0.666, 0.0549], ["Ga", 0.3326, 0.9989, 0.056], ["Ga", 0.1668, 0.166, 0.0568], ["Ga", 0.3343, 0.4999, 0.0556], ["Ga", 0.499, 0.8323, 0.0559], ["Ga", 0.5007, 0.3329, 0.0559], ["Ga", 0.6666, 0.6659, 0.0561], ["Ga", 0.834, 0.9995, 0.0557], ["Ga", 0.666, 0.1665, 0.056], ["Ga", 0.8346, 0.4989, 0.0552], ["Ga", 0.0019, 0.8341, 0.0563], ["Ga", 0.9998, 0.3331, 0.0556], ["N", 0.0, 0.5, 0.0695], ["N", 0.1667, 0.8333, 0.0695], ["N", 0.0, 0.0, 0.0695], ["N", 0.1667, 0.3333, 0.0695], ["N", 0.3333, 0.6667, 0.0695], ["N", 0.3333, 0.1667, 0.0695], ["N", 0.5, 0.5, 0.0695], ["N", 0.6667, 0.8333, 0.0695], ["N", 0.5, 0.0, 0.0695], ["N", 0.6667, 0.3333, 0.0695], ["N", 0.8333, 0.6667, 0.0695], ["N", 0.8333, 0.1667, 0.0695], ["Ga", 0.0, 0.5, 0.1115], ["Ga", 0.1667, 0.8333, 0.1115], ["Ga", 0.0, 0.0, 0.1115], ["Ga", 0.1667, 0.3333, 0.1115], ["Ga", 0.3333, 0.6667, 0.1115], ["Ga", 0.3333, 0.1667, 0.1115], ["Ga", 0.5, 0.5, 0.1115], ["Ga", 0.6667, 0.8333, 0.1115], ["Ga", 0.5, 0.0, 0.1115], ["Ga", 0.6667, 0.3333, 0.1115], ["Ga", 0.8333, 0.6667, 0.1115], ["Ga", 0.8333, 0.1667, 0.1115], ["N", 0.1667, 0.6667, 0.1252], ["N", 0.3333, 1.0, 0.1252], ["N", 0.1667, 0.1667, 0.1252], ["N", 0.3333, 0.5, 0.1252], ["N", 0.5, 0.8333, 0.1252], ["N", 0.5, 0.3333, 0.1252], ["N", 0.6667, 0.6667, 0.1252], ["N", 0.8333, 1.0, 0.1252], ["N", 0.6667, 0.1667, 0.1252], ["N", 0.8333, 0.5, 0.1252], ["N", 0.0, 0.8333, 0.1252], ["N", 1.0, 0.3333, 0.1252], ["Ga", 0.1667, 0.6667, 0.1672], ["Ga", 0.3333, 1.0, 0.1672], ["Ga", 0.1667, 0.1667, 0.1672], ["Ga", 0.3333, 0.5, 0.1672], ["Ga", 0.5, 0.8333, 0.1672], ["Ga", 0.5, 0.3333, 0.1672], ["Ga", 0.6667, 0.6667, 0.1672], ["Ga", 0.8333, 1.0, 0.1672], ["Ga", 0.6667, 0.1667, 0.1672], ["Ga", 0.8333, 0.5, 0.1672], ["Ga", 0.0, 0.8333, 0.1672], ["Ga", 1.0, 0.3333, 0.1672], ["N", 0.0, 0.5, 0.181], ["N", 0.1667, 0.8333, 0.181], ["N", 0.0, 0.0, 0.181], ["N", 0.1667, 0.3333, 0.181], ["N", 0.3333, 0.6667, 0.181], ["N", 0.3333, 0.1667, 0.181], ["N", 0.5, 0.5, 0.181], ["N", 0.6667, 0.8333, 0.181], ["N", 0.5, 0.0, 0.181], ["N", 0.6667, 0.3333, 0.181], ["N", 0.8333, 0.6667, 0.181], ["N", 0.8333, 0.1667, 0.181], ["Ga", 0.0, 0.5, 0.223], ["Ga", 0.1667, 0.8333, 0.223], ["Ga", 0.0, 0.0, 0.223], ["Ga", 0.1667, 0.3333, 0.223], ["Ga", 0.3333, 0.6667, 0.223], ["Ga", 0.3333, 0.1667, 0.223], ["Ga", 0.5, 0.5, 0.223], ["Ga", 0.6667, 0.8333, 0.223], ["Ga", 0.5, 0.0, 0.223], ["Ga", 0.6667, 0.3333, 0.223], ["Ga", 0.8333, 0.6667, 0.223], ["Ga", 0.8333, 0.1667, 0.223], ["N", 0.1667, 0.6667, 0.2367], ["N", 0.3333, 1.0, 0.2367], ["N", 0.1667, 0.1667, 0.2367], ["N", 0.3333, 0.5, 0.2367], ["N", 0.5, 0.8333, 0.2367], ["N", 0.5, 0.3333, 0.2367], ["N", 0.6667, 0.6667, 0.2367], ["N", 0.8333, 1.0, 0.2367], ["N", 0.6667, 0.1667, 0.2367], ["N", 0.8333, 0.5, 0.2367], ["N", 0.0, 0.8333, 0.2367], ["N", 1.0, 0.3333, 0.2367], ["H", 0.3333, 1.0, 0.2586], ["H", 0.1667, 0.1667, 0.2586], ["H", 0.3333, 0.5, 0.2586], ["H", 0.5, 0.8333, 0.2586], ["H", 0.6667, 0.6667, 0.2586], ["H", 0.6667, 0.1667, 0.2586], ["H", 0.8333, 0.5, 0.2586], ["H", 0.0, 0.8333, 0.2586], ["H", 1.0, 0.3333, 0.2586], ["O", 0.9093, 0.5713, 0.8526], ["N", 0.9672, 0.4896, 0.6443], ["O", 0.5201, 0.3405, 0.9114], ["O", 0.6017, 0.2104, 0.8037], ["O", 0.7979, 0.6611, 0.6424], ["Si", 0.4193, 0.6148, 0.7595], ["O", 0.281, 0.2709, 0.7596], ["O", 0.8928, 0.3682, 0.8942], ["O", 0.1681, 0.8447, 0.6436], ["Zr", 0.5054, 0.4093, 0.8712], ["Zr", 0.5053, 0.6536, 0.9353], ["Zr", 0.5924, 0.3376, 0.6909], ["O", 0.6783, 0.1329, 0.9095], ["O", 0.8854, 0.7782, 0.8639], ["Si", 0.4369, 0.8474, 0.7293], ["O", 0.7556, 0.9535, 0.877], ["Zr", 0.5393, 0.7431, 0.8679], ["Si", 0.6315, 0.3705, 0.8057], ["Si", 0.0109, 0.8081, 0.7775], ["O", 0.4603, 0.3945, 0.6756], ["O", 0.3556, 0.9958, 0.8088], ["Zr", 0.8287, 0.1757, 0.8778], ["O", 0.9393, 0.1921, 0.9207], ["N", 0.0495, 0.1934, 0.8739], ["O", 0.1677, 0.3335, 0.6464], ["O", 0.7776, 0.8154, 0.7394], ["N", 0.9257, 0.0873, 0.735], ["Si", 0.1626, 0.1679, 0.8533], ["O", 0.8076, 0.8145, 0.9199], ["Zr", 0.1295, 0.1269, 0.7336], ["O", 0.3587, 0.7312, 0.8588], ["N", 0.0229, 0.6703, 0.6971], ["O", 0.3273, 0.2137, 0.8643], ["O", 0.1103, 0.0011, 0.859], ["O", 0.3278, 0.1715, 0.9631], ["Si", 0.1828, 0.4037, 0.6792], ["O", 0.4162, 0.4902, 0.8449], ["O", 0.0805, 0.4533, 0.692], ["O", 0.7233, 0.8592, 0.6389], ["O", 0.1882, 0.6718, 0.9186], ["O", 0.4747, 0.522, 0.7428], ["O", 0.4956, 0.2895, 0.7302], ["Si", 0.8641, 0.713, 0.9318], ["O", 0.1195, 0.5292, 0.8327], ["Zr", 0.184, 0.1485, 0.6625], ["Si", 0.2333, 0.6903, 0.8362], ["Si", 0.3085, 0.87, 0.7846], ["O", 0.4743, 0.5675, 0.6345], ["O", 0.8605, 0.8467, 0.6857], ["O", 0.4709, 0.9555, 0.6416], ["O", 0.5349, 0.591, 0.8947], ["O", 0.6723, 0.3344, 0.6413], ["Zr", 0.9215, 0.9383, 0.8871], ["O", 0.8191, 0.3736, 0.6859], ["O", 0.4967, 0.066, 0.8541], ["O", 0.1577, 0.8153, 0.7722], ["Zr", 0.7646, 0.9526, 0.7068], ["Zr", 0.8426, 0.3174, 0.9344], ["N", 0.0316, 0.9629, 0.7661], ["O", 0.5393, 0.7356, 0.7795], ["O", 0.5262, 0.1406, 0.684], ["O", 0.6185, 0.3961, 0.8406], ["Si", 0.9758, 0.7321, 0.8442], ["O", 0.0179, 0.7805, 0.9166], ["O", 0.2786, 0.9349, 0.9053], ["O", 0.4846, 0.9781, 0.9623], ["Si", 0.1724, 0.8068, 0.9269], ["Zr", 0.3382, 0.3933, 0.8066], ["Si", 0.1684, 0.5386, 0.9374], ["Zr", 0.1917, 0.8537, 0.684], ["O", 0.6251, 0.8079, 0.9621], ["O", 0.7163, 0.5187, 0.711], ["O", 0.866, 0.7079, 0.9655], ["O", 0.1801, 0.3024, 0.9641], ["O", 0.8222, 0.2009, 0.6406], ["O", 0.1721, 0.2201, 0.8213], ["O", 0.336, 0.5398, 0.6819], ["Si", 0.0967, 0.2627, 0.9079], ["O", 0.0456, 0.0211, 0.9631], ["O", 0.1558, 0.7858, 0.8493], ["O", 0.3349, 0.1669, 0.6397], ["O", 0.6774, 0.3467, 0.9582], ["N", 0.3829, 0.8751, 0.6972], ["O", 0.7923, 0.9498, 0.7888], ["Si", 0.8749, 0.9527, 0.7595], ["O", 0.9016, 0.6781, 0.7589], ["O", 0.3, 0.747, 0.805], ["O", 0.8228, 0.2367, 0.8389], ["O", 0.3008, 0.5127, 0.7826], ["Si", 0.5209, 0.0642, 0.8193], ["O", 0.0214, 0.0303, 0.6409], ["Zr", 0.6247, 0.984, 0.9387], ["O", 0.9731, 0.7757, 0.8117], ["Si", 0.1843, 0.164, 0.9534], ["O", 0.7971, 0.4552, 0.7982], ["O", 0.7589, 0.5511, 0.9217], ["O", 0.5457, 0.502, 0.9578], ["Si", 0.5171, 0.996, 0.6745], ["O", 0.5205, 0.8084, 0.9107], ["O", 0.3544, 0.6811, 0.738], ["Si", 0.9844, 0.5187, 0.6808], ["Zr", 0.2991, 0.997, 0.8661], ["O", 0.1692, 0.0228, 0.6995], ["O", 0.6352, 0.7796, 0.8312], ["O", 0.1884, 0.832, 0.9605], ["Si", 0.8148, 0.3345, 0.6509], ["O", 0.668, 0.0117, 0.6805], ["O", 0.4126, 0.9224, 0.758], ["O", 0.601, 0.9029, 0.7313], ["O", 0.1864, 0.4324, 0.9143], ["Si", 0.4522, 0.3684, 0.7527], ["Si", 0.6366, 0.8568, 0.8014], ["Si", 0.4725, 0.543, 0.6684], ["O", 0.3199, 0.6089, 0.9572], ["Si", 0.753, 0.76, 0.6589], ["O", 0.1739, 0.1756, 0.9183], ["Si", 0.6177, 0.4277, 0.9376], ["Zr", 0.9113, 0.4318, 0.8277], ["N", 0.0191, 0.4672, 0.957], ["Zr", 0.8595, 0.697, 0.7183], ["O", 0.6146, 0.6762, 0.6806], ["O", 0.7805, 0.1449, 0.9631], ["O", 0.5805, 0.9629, 0.8112], ["O", 0.1673, 0.2694, 0.6979], ["N", 0.5114, 0.3919, 0.7879]]}, "structure_after_r2scan": {"lattice_angstrom": [[9.567, 5.524, 0.0], [-9.567, 5.524, 0.0], [0.0, 0.0, 46.593]], "sites_fractional": [["Ga", 0.9994, 0.5077, 0.605], ["Ga", 0.1664, 0.8401, 0.6046], ["Ga", 0.9964, 0.0034, 0.602], ["Ga", 0.1608, 0.3355, 0.6037], ["Ga", 0.3377, 0.6674, 0.5981], ["Ga", 0.3316, 0.1684, 0.6015], ["Ga", 0.4959, 0.509, 0.6004], ["Ga", 0.6707, 0.8376, 0.6016], ["Ga", 0.4964, 0.0006, 0.604], ["Ga", 0.6612, 0.3368, 0.6013], ["Ga", 0.828, 0.668, 0.6036], ["Ga", 0.8293, 0.1705, 0.6024], ["N", 0.1692, 0.6719, 0.5905], ["N", 0.3318, 0.0015, 0.5886], ["N", 0.1652, 0.1725, 0.5886], ["N", 0.3226, 0.4959, 0.5867], ["N", 0.5018, 0.8358, 0.5887], ["N", 0.4968, 0.3401, 0.5889], ["N", 0.6659, 0.6698, 0.5871], ["N", 0.8339, 0.0084, 0.5877], ["N", 0.6598, 0.1673, 0.5885], ["N", 0.8321, 0.5042, 0.5888], ["N", 0.9976, 0.8347, 0.5896], ["N", 0.9989, 0.3397, 0.5895], ["Ga", 0.1656, 0.6671, 0.5472], ["Ga", 0.3331, 0.9997, 0.547], ["Ga", 0.1663, 0.1679, 0.5469], ["Ga", 0.3311, 0.498, 0.5454], ["Ga", 0.5016, 0.835, 0.5464], ["Ga", 0.4998, 0.3342, 0.5466], ["Ga", 0.6677, 0.6674, 0.5462], ["Ga", 0.834, 0.0018, 0.5464], ["Ga", 0.6656, 0.1662, 0.5468], ["Ga", 0.8335, 0.5012, 0.5471], ["Ga", 0.9994, 0.8332, 0.5474], ["Ga", 0.0003, 0.3344, 0.5474], ["N", 0.0, 0.5, 0.5327], ["N", 0.1667, 0.8333, 0.5327], ["N", 0.0, 0.0, 0.5327], ["N", 0.1667, 0.3333, 0.5327], ["N", 0.3333, 0.6667, 0.5327], ["N", 0.3333, 0.1667, 0.5327], ["N", 0.5, 0.5, 0.5327], ["N", 0.6667, 0.8333, 0.5327], ["N", 0.5, 0.0, 0.5327], ["N", 0.6667, 0.3333, 0.5327], ["N", 0.8333, 0.6667, 0.5327], ["N", 0.8333, 0.1667, 0.5327], ["Ga", 0.0, 0.5, 0.4907], ["Ga", 0.1667, 0.8333, 0.4907], ["Ga", 0.0, 0.0, 0.4907], ["Ga", 0.1667, 0.3333, 0.4907], ["Ga", 0.3333, 0.6667, 0.4907], ["Ga", 0.3333, 0.1667, 0.4907], ["Ga", 0.5, 0.5, 0.4907], ["Ga", 0.6667, 0.8333, 0.4907], ["Ga", 0.5, 0.0, 0.4907], ["Ga", 0.6667, 0.3333, 0.4907], ["Ga", 0.8333, 0.6667, 0.4907], ["Ga", 0.8333, 0.1667, 0.4907], ["N", 0.1667, 0.6667, 0.477], ["N", 0.3333, 1.0, 0.477], ["N", 0.1667, 0.1667, 0.477], ["N", 0.3333, 0.5, 0.477], ["N", 0.5, 0.8333, 0.477], ["N", 0.5, 0.3333, 0.477], ["N", 0.6667, 0.6667, 0.477], ["N", 0.8333, 1.0, 0.477], ["N", 0.6667, 0.1667, 0.477], ["N", 0.8333, 0.5, 0.477], ["N", 0.0, 0.8333, 0.477], ["N", 1.0, 0.3333, 0.477], ["Ga", 0.1667, 0.6667, 0.435], ["Ga", 0.3333, 1.0, 0.435], ["Ga", 0.1667, 0.1667, 0.435], ["Ga", 0.3333, 0.5, 0.435], ["Ga", 0.5, 0.8333, 0.435], ["Ga", 0.5, 0.3333, 0.435], ["Ga", 0.6667, 0.6667, 0.435], ["Ga", 0.8333, 1.0, 0.435], ["Ga", 0.6667, 0.1667, 0.435], ["Ga", 0.8333, 0.5, 0.435], ["Ga", 0.0, 0.8333, 0.435], ["Ga", 1.0, 0.3333, 0.435], ["N", 0.0, 0.5, 0.4212], ["N", 0.1667, 0.8333, 0.4212], ["N", 0.0, 0.0, 0.4212], ["N", 0.1667, 0.3333, 0.4212], ["N", 0.3333, 0.6667, 0.4212], ["N", 0.3333, 0.1667, 0.4212], ["N", 0.5, 0.5, 0.4212], ["N", 0.6667, 0.8333, 0.4212], ["N", 0.5, 0.0, 0.4212], ["N", 0.6667, 0.3333, 0.4212], ["N", 0.8333, 0.6667, 0.4212], ["N", 0.8333, 0.1667, 0.4212], ["Ga", 0.0, 0.5, 0.3792], ["Ga", 0.1667, 0.8333, 0.3792], ["Ga", 0.0, 0.0, 0.3792], ["Ga", 0.1667, 0.3333, 0.3792], ["Ga", 0.3333, 0.6667, 0.3792], ["Ga", 0.3333, 0.1667, 0.3792], ["Ga", 0.5, 0.5, 0.3792], ["Ga", 0.6667, 0.8333, 0.3792], ["Ga", 0.5, 0.0, 0.3792], ["Ga", 0.6667, 0.3333, 0.3792], ["Ga", 0.8333, 0.6667, 0.3792], ["Ga", 0.8333, 0.1667, 0.3792], ["N", 0.1667, 0.6667, 0.3655], ["N", 0.3333, 1.0, 0.3655], ["N", 0.1667, 0.1667, 0.3655], ["N", 0.3333, 0.5, 0.3655], ["N", 0.5, 0.8333, 0.3655], ["N", 0.5, 0.3333, 0.3655], ["N", 0.6667, 0.6667, 0.3655], ["N", 0.8333, 1.0, 0.3655], ["N", 0.6667, 0.1667, 0.3655], ["N", 0.8333, 0.5, 0.3655], ["N", 0.0, 0.8333, 0.3655], ["N", 1.0, 0.3333, 0.3655], ["H", 0.3333, 1.0, 0.3436], ["H", 0.1667, 0.1667, 0.3436], ["H", 0.3333, 0.5, 0.3436], ["H", 0.5, 0.8333, 0.3436], ["H", 0.6667, 0.6667, 0.3436], ["H", 0.6667, 0.1667, 0.3436], ["H", 0.8333, 0.5, 0.3436], ["H", 0.0, 0.8333, 0.3436], ["H", 1.0, 0.3333, 0.3436], ["Ga", 0.0077, 0.4981, 0.9962], ["Ga", 0.17, 0.8335, 0.9986], ["Ga", 0.0036, 0.9975, 0.9999], ["Ga", 0.168, 0.3288, 0.0021], ["Ga", 0.3375, 0.6629, 0.9991], ["Ga", 0.3344, 0.1625, 0.0011], ["Ga", 0.5064, 0.4948, 1.0], ["Ga", 0.6683, 0.8325, 0.0007], ["Ga", 0.4991, 0.9963, 0.999], ["Ga", 0.6694, 0.3281, 0.0009], ["Ga", 0.8404, 0.665, 0.0031], ["Ga", 0.8334, 0.1653, 0.9993], ["N", 0.171, 0.6651, 0.012], ["N", 0.3357, 0.9974, 0.0137], ["N", 0.1679, 0.1623, 0.0155], ["N", 0.3404, 0.4981, 0.0131], ["N", 0.5001, 0.8294, 0.0135], ["N", 0.5038, 0.3307, 0.0137], ["N", 0.6695, 0.6647, 0.0132], ["N", 0.8359, 0.9986, 0.0128], ["N", 0.6656, 0.1619, 0.0141], ["N", 0.8388, 0.4941, 0.0133], ["N", 0.0062, 0.8346, 0.0145], ["N", 0.0007, 0.3309, 0.0134], ["Ga", 0.1667, 0.6662, 0.0547], ["Ga", 0.3336, 0.9993, 0.0554], ["Ga", 0.1666, 0.1657, 0.0564], ["Ga", 0.3345, 0.5002, 0.0556], ["Ga", 0.4992, 0.833, 0.0555], ["Ga", 0.5003, 0.3329, 0.0559], ["Ga", 0.6666, 0.6665, 0.0558], ["Ga", 0.8343, 0.0005, 0.0553], ["Ga", 0.6661, 0.1655, 0.0556], ["Ga", 0.8348, 0.4983, 0.0554], ["Ga", 0.0022, 0.835, 0.056], ["Ga", 0.9994, 0.3333, 0.0553], ["N", 0.0, 0.5, 0.0695], ["N", 0.1667, 0.8333, 0.0695], ["N", 0.0, 0.0, 0.0695], ["N", 0.1667, 0.3333, 0.0695], ["N", 0.3333, 0.6667, 0.0695], ["N", 0.3333, 0.1667, 0.0695], ["N", 0.5, 0.5, 0.0695], ["N", 0.6667, 0.8333, 0.0695], ["N", 0.5, 0.0, 0.0695], ["N", 0.6667, 0.3333, 0.0695], ["N", 0.8333, 0.6667, 0.0695], ["N", 0.8333, 0.1667, 0.0695], ["Ga", 0.0, 0.5, 0.1115], ["Ga", 0.1667, 0.8333, 0.1115], ["Ga", 0.0, 0.0, 0.1115], ["Ga", 0.1667, 0.3333, 0.1115], ["Ga", 0.3333, 0.6667, 0.1115], ["Ga", 0.3333, 0.1667, 0.1115], ["Ga", 0.5, 0.5, 0.1115], ["Ga", 0.6667, 0.8333, 0.1115], ["Ga", 0.5, 0.0, 0.1115], ["Ga", 0.6667, 0.3333, 0.1115], ["Ga", 0.8333, 0.6667, 0.1115], ["Ga", 0.8333, 0.1667, 0.1115], ["N", 0.1667, 0.6667, 0.1252], ["N", 0.3333, 1.0, 0.1252], ["N", 0.1667, 0.1667, 0.1252], ["N", 0.3333, 0.5, 0.1252], ["N", 0.5, 0.8333, 0.1252], ["N", 0.5, 0.3333, 0.1252], ["N", 0.6667, 0.6667, 0.1252], ["N", 0.8333, 1.0, 0.1252], ["N", 0.6667, 0.1667, 0.1252], ["N", 0.8333, 0.5, 0.1252], ["N", 0.0, 0.8333, 0.1252], ["N", 1.0, 0.3333, 0.1252], ["Ga", 0.1667, 0.6667, 0.1672], ["Ga", 0.3333, 1.0, 0.1672], ["Ga", 0.1667, 0.1667, 0.1672], ["Ga", 0.3333, 0.5, 0.1672], ["Ga", 0.5, 0.8333, 0.1672], ["Ga", 0.5, 0.3333, 0.1672], ["Ga", 0.6667, 0.6667, 0.1672], ["Ga", 0.8333, 1.0, 0.1672], ["Ga", 0.6667, 0.1667, 0.1672], ["Ga", 0.8333, 0.5, 0.1672], ["Ga", 0.0, 0.8333, 0.1672], ["Ga", 1.0, 0.3333, 0.1672], ["N", 0.0, 0.5, 0.181], ["N", 0.1667, 0.8333, 0.181], ["N", 0.0, 0.0, 0.181], ["N", 0.1667, 0.3333, 0.181], ["N", 0.3333, 0.6667, 0.181], ["N", 0.3333, 0.1667, 0.181], ["N", 0.5, 0.5, 0.181], ["N", 0.6667, 0.8333, 0.181], ["N", 0.5, 0.0, 0.181], ["N", 0.6667, 0.3333, 0.181], ["N", 0.8333, 0.6667, 0.181], ["N", 0.8333, 0.1667, 0.181], ["Ga", 0.0, 0.5, 0.223], ["Ga", 0.1667, 0.8333, 0.223], ["Ga", 0.0, 0.0, 0.223], ["Ga", 0.1667, 0.3333, 0.223], ["Ga", 0.3333, 0.6667, 0.223], ["Ga", 0.3333, 0.1667, 0.223], ["Ga", 0.5, 0.5, 0.223], ["Ga", 0.6667, 0.8333, 0.223], ["Ga", 0.5, 0.0, 0.223], ["Ga", 0.6667, 0.3333, 0.223], ["Ga", 0.8333, 0.6667, 0.223], ["Ga", 0.8333, 0.1667, 0.223], ["N", 0.1667, 0.6667, 0.2367], ["N", 0.3333, 1.0, 0.2367], ["N", 0.1667, 0.1667, 0.2367], ["N", 0.3333, 0.5, 0.2367], ["N", 0.5, 0.8333, 0.2367], ["N", 0.5, 0.3333, 0.2367], ["N", 0.6667, 0.6667, 0.2367], ["N", 0.8333, 1.0, 0.2367], ["N", 0.6667, 0.1667, 0.2367], ["N", 0.8333, 0.5, 0.2367], ["N", 0.0, 0.8333, 0.2367], ["N", 1.0, 0.3333, 0.2367], ["H", 0.3333, 1.0, 0.2586], ["H", 0.1667, 0.1667, 0.2586], ["H", 0.3333, 0.5, 0.2586], ["H", 0.5, 0.8333, 0.2586], ["H", 0.6667, 0.6667, 0.2586], ["H", 0.6667, 0.1667, 0.2586], ["H", 0.8333, 0.5, 0.2586], ["H", 0.0, 0.8333, 0.2586], ["H", 1.0, 0.3333, 0.2586], ["O", 0.8786, 0.5914, 0.8578], ["N", 0.9625, 0.4933, 0.6445], ["O", 0.5138, 0.3265, 0.9116], ["O", 0.5854, 0.2094, 0.801], ["O", 0.7945, 0.6685, 0.6427], ["Si", 0.4142, 0.6181, 0.7616], ["O", 0.2763, 0.2739, 0.761], ["O", 0.889, 0.383, 0.8872], ["O", 0.1629, 0.8427, 0.6438], ["Zr", 0.5046, 0.4012, 0.8721], ["Zr", 0.5419, 0.67, 0.9336], ["Zr", 0.5878, 0.3416, 0.69], ["O", 0.6941, 0.1561, 0.9086], ["O", 0.8775, 0.8101, 0.8663], ["Si", 0.4232, 0.8511, 0.7307], ["O", 0.8095, 0.995, 0.8984], ["Zr", 0.4828, 0.6921, 0.8656], ["Si", 0.6275, 0.3717, 0.8053], ["Si", 0.9859, 0.799, 0.7798], ["O", 0.4654, 0.4058, 0.6721], ["O", 0.3398, 0.9961, 0.8094], ["Zr", 0.8505, 0.1852, 0.8779], ["O", 0.9704, 0.255, 0.92], ["N", 0.0798, 0.2494, 0.872], ["O", 0.1636, 0.3357, 0.647], ["O", 0.761, 0.8153, 0.7406], ["N", 0.9184, 0.0861, 0.7358], ["Si", 0.1606, 0.178, 0.8545], ["O", 0.7773, 0.755, 0.9228], ["Zr", 0.1202, 0.1263, 0.7345], ["O", 0.314, 0.7086, 0.8609], ["N", 0.0145, 0.6733, 0.6976], ["O", 0.3282, 0.2182, 0.8625], ["O", 0.1057, 0.0164, 0.8651], ["O", 0.3201, 0.1727, 0.9621], ["Si", 0.1786, 0.4058, 0.68], ["O", 0.4139, 0.4923, 0.8452], ["O", 0.0758, 0.4567, 0.692], ["O", 0.7226, 0.8661, 0.6387], ["O", 0.2046, 0.6886, 0.9194], ["O", 0.4662, 0.5263, 0.7434], ["O", 0.4843, 0.2964, 0.7287], ["Si", 0.8591, 0.6748, 0.9328], ["O", 0.0776, 0.5311, 0.8325], ["Zr", 0.1737, 0.1486, 0.663], ["Si", 0.2006, 0.687, 0.8366], ["Si", 0.2863, 0.863, 0.7867], ["O", 0.4655, 0.5818, 0.6335], ["O", 0.8544, 0.8529, 0.687], ["O", 0.4652, 0.957, 0.6417], ["O", 0.5329, 0.576, 0.8945], ["O", 0.6687, 0.3366, 0.6412], ["Zr", 0.941, 0.9313, 0.8991], ["O", 0.8136, 0.376, 0.6862], ["O", 0.4875, 0.0673, 0.8528], ["O", 0.1258, 0.7903, 0.7799], ["Zr", 0.7488, 0.9517, 0.709], ["Zr", 0.8516, 0.3424, 0.9314], ["N", 0.0197, 0.9541, 0.7652], ["O", 0.5342, 0.7324, 0.7828], ["O", 0.5203, 0.1429, 0.6839], ["O", 0.614, 0.385, 0.8411], ["Si", 0.9499, 0.745, 0.8457], ["O", 0.0118, 0.7714, 0.9167], ["O", 0.2679, 0.9412, 0.904], ["O", 0.5, 0.9819, 0.9599], ["Si", 0.1768, 0.8154, 0.9269], ["Zr", 0.3262, 0.3822, 0.8057], ["Si", 0.1915, 0.5588, 0.9386], ["Zr", 0.1831, 0.8559, 0.6843], ["O", 0.6484, 0.8299, 0.9607], ["O", 0.7101, 0.5264, 0.7092], ["O", 0.8812, 0.6736, 0.9658], ["O", 0.1763, 0.3065, 0.9637], ["O", 0.8194, 0.2043, 0.6407], ["O", 0.1662, 0.2044, 0.8207], ["O", 0.3321, 0.5419, 0.6823], ["Si", 0.1202, 0.2983, 0.9066], ["O", 0.035, 0.0226, 0.9602], ["O", 0.1323, 0.793, 0.8477], ["O", 0.3238, 0.165, 0.6403], ["O", 0.6641, 0.326, 0.9599], ["N", 0.3743, 0.8752, 0.6975], ["O", 0.7849, 0.9471, 0.7907], ["Si", 0.8648, 0.9515, 0.7608], ["O", 0.8788, 0.6709, 0.7603], ["O", 0.2926, 0.7478, 0.8076], ["O", 0.8038, 0.2183, 0.8401], ["O", 0.2942, 0.512, 0.7843], ["Si", 0.5099, 0.067, 0.818], ["O", 0.0155, 0.0296, 0.6407], ["Zr", 0.6449, 0.9983, 0.9353], ["O", 0.9335, 0.7811, 0.8133], ["Si", 0.1785, 0.169, 0.9524], ["O", 0.7952, 0.4553, 0.8027], ["O", 0.7666, 0.5098, 0.9228], ["O", 0.5534, 0.4994, 0.957], ["Si", 0.5084, 0.9959, 0.6749], ["O", 0.5288, 0.8023, 0.9071], ["O", 0.3517, 0.6859, 0.74], ["Si", 0.9789, 0.5222, 0.6812], ["Zr", 0.29, 0.9989, 0.8641], ["O", 0.1593, 0.0245, 0.6999], ["O", 0.6182, 0.8044, 0.8364], ["O", 0.192, 0.8506, 0.9599], ["Si", 0.8114, 0.3374, 0.6512], ["O", 0.6585, 0.0088, 0.6808], ["O", 0.3734, 0.9154, 0.7576], ["O", 0.5893, 0.9188, 0.7341], ["O", 0.2237, 0.4639, 0.9149], ["Si", 0.4473, 0.3741, 0.7528], ["Si", 0.6275, 0.8628, 0.8033], ["Si", 0.4692, 0.5522, 0.6674], ["O", 0.3407, 0.6263, 0.9582], ["Si", 0.7521, 0.7693, 0.6594], ["O", 0.1664, 0.1824, 0.9174], ["Si", 0.608, 0.4055, 0.9387], ["Zr", 0.8733, 0.4266, 0.8392], ["N", 0.0325, 0.4851, 0.9556], ["Zr", 0.8521, 0.7013, 0.7195], ["O", 0.6089, 0.686, 0.6801], ["O", 0.7947, 0.1609, 0.9606], ["O", 0.5664, 0.968, 0.8068], ["O", 0.1629, 0.2724, 0.6989], ["N", 0.5102, 0.3995, 0.7878]]}, "definitions": "The barrier for holes is the channel's valence edge less the insulator's, and that for electrons is the insulator's conduction edge less the channel's. By our own rule, the glass's valence edge passes over one filled level for every 20 anions, which in oxides usually puts it 0.2 to 0.7 eV under the highest, and with nitrogen can put it further. Its conduction edge passes over up to as many empty levels that are spread over fewer than ten atoms.", "run_times": ["r²SCAN and HSE06 on the channel's crystal (4 atoms): 11 s on 16 vCPUs (Intel Xeon).", "melt, quench and vibrations of the glass with PET-MAD, 6 runs (110 atoms): 1,999 to 2,077 s each on 4 vCPUs (AMD EPYC).", "r²SCAN relaxation of the glass in the DFT code, 6 runs (110 atoms): 209 to 580 s each on 16 vCPUs (Intel Xeon).", "levels of the glass in the DFT code, once with HSE06 and twice with dielectric-dependent PBE0, 6 runs (110 atoms): 206 to 447 s each on 16 vCPUs (AMD EPYC, Intel Xeon).", "melt and quench of the insulator on the channel with PET-MAD, 10 runs (293 atoms): 727 to 2,037 s each on 16 vCPUs (AMD EPYC, Intel Xeon).", "r²SCAN relaxation of the stack in the DFT code, 10 runs (383 atoms): 413 to 1,326 s each on 16 vCPUs (AMD EPYC, Intel Xeon)."]}